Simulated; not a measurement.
{"formula": "Ba2CuMgFe2F14", "space_group": "C2/c", "property": "effective masses", "method": {"name": "r²SCAN+U without spin–orbit coupling or phonons, as the bare bands' conductivity masses, averaged over each edge's carriers at 300 K", "program": "The DFT code and BoltzTraP2 26.3.1"}, "notes": ["A carrier's mass is the harmonic mean over directions.", "The distance to the next band is the least at one k-point, among the states within 0.1 eV of the edge.", "A density-of-states mass is that of one band with both spins which would hold as many carriers.", "The moments are held in their order, which a real crystal may have lost at 300 K. Another order, even of nearly the same energy, can halve or double a heavy mass.", "Values are capped at 50 mₑ. A heavier mass is only rough, and the interpolation's noise can make it far too light.", "These masses can depend strongly on the U, and with the same U two codes differed by a quarter in one of our tests. Real carriers in such a crystal may hop as small polarons, which are left out.", "Coordinates of k are in the reciprocal axes of the conventional cell.", "The remaining notes are on the crystal's structure and ground state.", "r²SCAN+U can choose the wrong magnetic order, or give one to a crystal that really has none."], "caution": "Some of these results are doubtful; see the notes after them.", "values": {"electron_mass_mₑ": "over 50", "electron_masses_by_direction_mₑ": {"along b": "over 50", "at 5° from c": "over 50", "at 5° from the normal to the bc plane": "over 50"}, "electron_density_of_states_mass_mₑ": 18, "effective_density_of_conduction_states_at_300_K_per_cm3": 1.9e+21, "conduction_bottom_at": "zone-boundary point k = (1, 0, 0)", "distance_to_the_next_conduction_band_of_its_spin_eV": 0.0, "distance_to_the_conduction_bottom_of_the_other_spin_eV": 0.56, "hole_mass_mₑ": "over 50", "hole_masses_by_direction_mₑ": {"along b": 23, "at 2° from a": "over 50", "at 2° from the normal to the ab plane": "over 50"}, "hole_density_of_states_mass_mₑ": 14, "effective_density_of_valence_states_at_300_K_per_cm3": 1.3e+21, "valence_top_at": "zone-boundary point k = (1, 0, 0)", "distance_to_the_next_valence_band_of_its_spin_eV": 0.0, "distance_to_the_valence_top_of_the_other_spin_eV": 0.83}, "structure": {"cell": {"a": 13.946, "b": 5.197, "c": 14.492, "beta": 91.5}, "sites": [["Ba", "8f", 0.1862, 0.4267, 0.121], ["Cu", "4a", 0, 0, 0], ["Mg", "4e", 0, 0.9419, 0.25], ["Fe", "8f", 0.1173, 0.4821, 0.3728], ["F", "8f", 0.0058, 0.3839, 0.6634], ["F", "8f", 0.0488, 0.0669, 0.1213], ["F", "8f", 0.0768, 0.3069, 0.4845], ["F", "8f", 0.1078, 0.1913, 0.2888], ["F", "8f", 0.1374, 0.2167, 0.9534], ["F", "8f", 0.1682, 0.3041, 0.7749], ["F", "8f", 0.2473, 0.4011, 0.4072]], "relaxed_in": "r²SCAN+U (U = 2.5 eV on Fe)", "starting_structure": "a calculated one from the Materials Project"}, "ground_state": {"method": "r²SCAN+U", "program": "dft", "energy_above_hull_meV_per_atom": 23, "magnetic_order": "ferrimagnetic", "kind_of_order_is_decided_in_this_method": false}, "notes_on_the_results": {"notes": ["Electrons, whose edge lies at the zone-boundary point k = (1, 0, 0): 180 mₑ along b, 420 at 5° from c and 530 at 5° from the normal to the bc plane, with a harmonic mean of 310. Their density-of-states mass, that of one band with both spins which would hold as many carriers as all their valleys do, is 18.0 mₑ. At the edge's own wavevector, the next band of its spin lies 0.01 eV higher. Among the states within 0.1 eV of the edge, that vertical distance falls to zero. The other spin's edge lies about 0.56 eV higher.", "Holes, whose edge lies at the zone-boundary point k = (1, 0, 0): 23.0 mₑ along b, 270 at 2° from a and 880 at 2° from the normal to the ab plane, with a harmonic mean of 62. Their density-of-states mass, that of one band with both spins which would hold as many carriers as all their valleys do, is 14.0 mₑ. At the edge's own wavevector, the next band of its spin lies 0.01 eV lower. Among the states within 0.1 eV of the edge, that vertical distance falls to zero. The other spin's edge lies about 0.83 eV lower.", "HSE06 puts the conduction bottom at zone-boundary point k = (0.5, 0.5, 0), so the electrons' masses may differ from these.", "HSE06 puts the valence top at Γ, so the holes' masses may differ from these.", "The gap of these bands, 1.72 eV, is well under HSE06's, 4.61, but HSE06 can overstate the gaps of such compounds, so either may be the nearer.", "The remaining notes are on the crystal's structure and ground state.", "The magnetic order is undecided, since the lowest states are too close to rank with confidence.", "The crystal has moments on Cu, which has no U, and in our tests on such compounds the gap in r²SCAN+U was typically a third of HSE06's."], "on_the_method": {"known_error": "We have no test on magnets or on bands as narrow as its electrons' and holes', whose masses depend strongly on the functional and the U, and whose real carriers often hop as small polarons."}}, "run_times": {"this_property": ["r²SCAN+U single point with band energies, 6 runs (40 atoms, 80 k-points, spin-polarised): from 74 s (bands at 32 k-points) to 3.0 min (bands at 160 k-points) on 16 vCPUs (AMD EPYC), summing to 14 min.", "BoltzTraP2, band interpolation and Boltzmann transport (40 atoms, 4 bands, 35 irreducible k-points): 2 s on 4 vCPUs (AMD EPYC).", "Together these used 3.6 vCPU-hours."]}}